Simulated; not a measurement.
{"formula": "CaAl2SiO6", "space_group": "Cc", "property": "point defect", "of": {"defect": "Al on Si's site"}, "method": {"name": "DD-RSH-CAM supercell at one k-point, with the atoms held where r²SCAN left them after a search in PBEsol, and corrected for its size", "program": "VASP 6.6.1, with our DFT code for the band gap and the permittivities, and pydefect 0.10.1 for the correction"}, "notes": ["Charges from +1 to −1 were calculated, in a supercell of 80 atoms whose images lie 9.6 Å apart. There, at one mean-value k-point, away from Γ, VASP relaxed eleven defect structures with PBEsol, and then, with r²SCAN, the best at each charge that the defect held. A relaxation stops, often at its first step in the second functional, once it is predicted to gain under 4 meV more in the first or 8 meV in the second, and that gain is counted. One that runs out of steps may have up to 50 meV left. The size correction (after Kumagai and Oba) uses a static permittivity of 8.5 to 9.5 by axis.", "VASP then ran DD-RSH-CAM on four of the defect's structures and on the perfect cell, with the atoms held. Those are the states that were stable in r²SCAN or might become so, and the hybrid hasn't tested any other charge. The valence-band top is the perfect cell's highest level, moved by r²SCAN's step from its k-point to the true top, and the gap of 8.7 eV is DD-RSH-CAM's by our DFT code. DD-RSH-CAM's share of exact exchange falls from 100% at short range to 33% at long range, which is the inverse of the crystal's electronic permittivity, and is half way between at 0.3 Å.", "This Al has no valence electron left to give once the defect's charge is −1, so at +1 the further holes are on the host's atoms. Only the nearest neighbours are listed, so longer bonds may be left out.", "The remaining notes are on the crystal's structure and ground state.", "The gap in r²SCAN is typically 20 to 30% too narrow, by our tests."], "caution": "Some of these results are doubtful; see the notes after them.", "values": {"host_band_gap_eV": 8.71, "stable_charges": [1, 0, -1], "further_charges_may_be_stable": true, "transition_levels": [{"charges": "+1/0", "above_valence_band_eV": 1.43, "below_conduction_band_eV": 7.28}, {"charges": "0/-1", "above_valence_band_eV": 2.43, "below_conduction_band_eV": 6.28}]}, "structure": {"cell": {"a": 9.631, "b": 8.631, "c": 5.268, "beta": 105.91}, "sites": [["Ca", "4a", 0, 0.1866, 0], ["Al", "4a", 0.0081, 0.4107, 0.5208], ["Al", "4a", 0.2972, 0.402, 0.9695], ["Si", "4a", 0.2223, 0.0963, 0.5418], ["O", "4a", 0.1065, 0.4266, 0.8833], ["O", "4a", 0.1402, 0.2576, 0.4626], ["O", "4a", 0.1626, 0.0111, 0.7714], ["O", "4a", 0.3737, 0.4742, 0.7329], ["O", "4a", 0.3719, 0.2226, 0.0802], ["O", "4a", 0.3973, 0.0898, 0.634]], "relaxed_in": "r²SCAN", "starting_structure": "a calculated one from the Materials Project"}, "ground_state": {"method": "r²SCAN", "program": "our DFT code", "energy_above_hull_meV_per_atom": 56, "magnetic_order": "none"}, "notes_on_the_results": {"notes": ["As the Fermi level rises through the gap, the defect's charge goes from +1 to 0, then −1. (+1/0) lies 1.43 eV above the valence-band top and 7.28 eV below the conduction-band bottom. (0/−1) lies 2.43 eV above the valence-band top and 6.28 eV below the conduction-band bottom.", "Counting from the valence-band top, the study from r²SCAN's energies, in HSE06's gap of 6.6 eV, has (0/−1) at 1.69 eV. That puts (0/−1) 4.96 eV below HSE06's conduction-band bottom. That study's energy at a charge of 0 isn't plain r²SCAN's, whose self-interaction tends to spread a carrier. The trapped hole's energy is taken from its orbital, as calculated in the same structure without that carrier.", "At a charge of −1, it has 4 O at 1.70 to 1.77 Å, where Si had 4 O at 1.60 to 1.66 Å. At a charge of 0, with one unpaired electron and 92% of the atoms' spin on two O, it has 4 O at 1.72 to 1.78 Å, where Si had 4 O at 1.60 to 1.66 Å. At a charge of +1, it has 5 O at 1.72 to 1.87 Å, where Si had 4 O at 1.60 to 1.66 Å, and lies 1.0 Å off the site, and one O atom has moved 1.4 Å off its site, and two O have formed a bond of 1.55 Å.", "At a charge of +1, DD-RSH-CAM leaves a force of 1.0 eV/Å, net of any in the perfect cell, on an atom, so that state might gain up to some tenths of an eV by relaxing. With self-interaction taken out, the study in r²SCAN traps a hole 1.69 eV from the valence-band top, at a charge of 0. Methods can differ by half an eV or more on such a carrier, even on one structure.", "No starting structure put a second hole into the first one's distortion, so a state with two may lie lower than any here, which would deepen its level or add one.", "In the study in r²SCAN, the last hole at a charge of +1 is bound hardly more deeply, if at all, than one that traps itself in the perfect crystal, which gains 1.09 eV with its self-interaction avoided. So it may belong or pass to the host, and that charge may not be stable. In our tests on nine oxides of Zn, Cd or main-group metals, DD-RSH-CAM's gap was always wider than the measured one, by 0.7 eV on average. So this gap may be too wide, and levels may lie nearer one edge or both than is given.", "The remaining notes are on the crystal's structure and ground state.", "Another structure of this formula, one from the Materials Project in space group C2, lies 36 meV per atom below the crystal."], "on_the_method": {"known_error": "This sort of defect wasn't checked systematically, but donors' levels deeper than 0.1 eV were 0.4 eV from measured ones on average, and anion vacancies' 0.2 eV."}}, "run_times": {"this_property": ["Our DFT code, r²SCAN DFPT permittivity and Born charges with their ground state (20 atoms, 45 k-points, further k-points of its own for the field's response): 16 s on 16 vCPUs (AMD EPYC).", "Our DFT code, RPA@r²SCAN dielectric matrix at one q-point with its ground state (20 atoms, 3 k-points, 878 empty bands, 150 eV screening cutoff): 14 s on 16 vCPUs (AMD EPYC).", "Our DFT code, DD-RSH-CAM single point (20 atoms, 30 k-points): 54 s on 16 vCPUs (Intel Xeon).", "Our DFT code, DD-RSH-CAM's screened stand-in single point with band energies (20 atoms, 30 k-points, bands at 1 k-point): 2.3 min on 16 vCPUs (Intel Xeon).", "Our DFT code, r²SCAN single point (20 atoms, 45 k-points): 17 s on 4 vCPUs (Intel Xeon).", "Our DFT code, HSE06 single point with band energies (20 atoms, 30 k-points, bands at 1 k-point): 30 s on 16 vCPUs (AMD EPYC).", "Our DFT code, r²SCAN single point with band energies (20 atoms, 90 k-points, bands at 4 k-points): 17 s on 4 vCPUs (Intel Xeon).", "Our DFT code, r²SCAN DFPT Γ-point phonons, permittivity and Born charges with their ground state (20 atoms, 45 k-points, further k-points of its own for the field's response): 30 s on 16 vCPUs (AMD EPYC).", "pydefect, finite-size charge corrections, 20 runs: 1 to 3 s each on 4 vCPUs, summing to 46 s.", "Its runs, timed or not, include those on the perfect crystal, and the semilocal search for the defect's structures."]}}